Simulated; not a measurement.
{"formula": "Cs2In2Br5", "space_group": "Ima2", "property": "plasma frequency and Fermi velocity", "method": {"name": "r²SCAN+rVV10", "program": "The DFT code and BoltzTraP2 26.3.1", "known_error": "In our tests on 28 metals, its plasma frequencies missed the measured ones by 13% in the median and were mostly too high, most of all in the magnets Fe and FeSn, at 1.7 and 2.6 times the measured."}, "notes": ["BoltzTraP2 interpolated the bands from 363 irreducible k-points. The sums over the Fermi surface are at 300 K, without spin–orbit coupling. The plasma frequency is Drude's, unscreened. All electrons are taken to have one mean free path λ, which isn't calculated. Correlations that make electrons heavier are left out."], "caution": "The crystal's structure or ground state is in some doubt; see the notes after the results.", "structure": {"cell": {"a": 23.971, "b": 7.805, "c": 7.806}, "sites": [["Cs", "8c", 0.1122, -0.0088, 0], ["In", "4a", 0, 0, 0.5019], ["In", "4b", 0.25, 0.4975, -0.0108], ["Br", "4b", 0.25, 0.6547, 0.3341], ["Br", "8c", -0.0005, 0.75, 0.252], ["Br", "8c", 0.1208, 0.0018, 0.5007]], "relaxed_in": "r²SCAN+rVV10", "starting_structure": "a calculated one from the Alexandria database"}, "values": {"plasma_frequency_eV": 2.03, "rms_fermi_velocity_1e5_m_per_s": 8.48, "resistivity_times_mean_free_path_1e-16_ohm_m2": 103, "lowest_plasma_frequency_eV": 1.1, "highest_plasma_frequency_eV": 2.37, "resistivity_times_mean_free_path_along_best_axis_1e-16_ohm_m2": 75.2, "resistivity_times_mean_free_path_along_worst_axis_1e-16_ohm_m2": 368}, "ground_state": {"method": "r²SCAN+rVV10", "program": "dft", "energy_above_hull_meV_per_atom": 66, "magnetic_order": "none"}, "notes_on_the_results": {"notes": ["The plasma frequency is 2.37 eV along c, 2.36 along b and 1.10 along a, with a root mean square of 2.03. On their own k-mesh, these sums have 0.089 states per eV and atom at the Fermi level.", "The resistivity times λ is 75.2 × 10⁻¹⁶ Ω m² along c, 75.5 along b and 368 along a, with a harmonic mean of 103.", "The remaining notes are on the crystal's structure and ground state.", "The crystal's relaxation moved far from the starting structure."]}, "run_times": {"this_property": ["r²SCAN+rVV10 single point with band energies, 7 runs (18 atoms, 64 k-points): from 20 s (bands at 26 k-points) to 6.7 min (bands at 320 k-points) on 16 vCPUs (Intel Xeon), summing to 20 min.", "BoltzTraP2, band interpolation and Boltzmann transport, 4 runs (18 atoms, 2 bands): from 2 s (26 irreducible k-points) to 3 s (59 irreducible k-points) on 4 vCPUs (AMD EPYC), summing to 9 s.", "Together these used 5.3 vCPU-hours."]}}